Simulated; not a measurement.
{"formula": "Sc5Ag4In", "space_group": "P4/mmm", "property": "surface energy and work function", "of": {"face": "(1 0 0)", "terminations": ["4 Ag (out of Ag4In), with 5 Sc at 1.71 Å beneath it as cut", "In (out of Ag4In), with 5 Sc at 1.71 Å beneath it as cut"]}, "method": {"name": "r²SCAN on a slab", "program": "dft", "known_error": "In our r²SCAN tests, work functions were 0.2 eV too low on average and up to 0.7 (37 faces of 16 crystals), and five elements' mean surface energies within 21% of measurement; compounds' are untested."}, "notes": ["The surface stress is rough: in our test on one face of a metal, it went from 0.8 to 1.9 N/m with the mesh and the thickness.", "The cut shares one plane's atoms unevenly between the two sides, and a face that ends in a whole plane can have very different values.", "The slab's two sides differ, so its energy and stress are their means, and any pair of numbers is in the order of the terminations.", "The slab is bare and stoichiometric. A learned potential (PET-OMat) chose its cut and starting positions, from which r²SCAN relaxed it, with its middle held. A reconstruction may have been missed, and no other thickness was tried."], "structure": {"cell": {"a": 3.423, "c": 17.44}, "sites": [["Sc", "1a", 0, 0, 0], ["Sc", "2g", 0, 0, 0.1956], ["Sc", "2g", 0, 0, 0.3901], ["Ag", "2h", 0.5, 0.5, 0.0967], ["Ag", "2h", 0.5, 0.5, 0.2939], ["In", "1d", 0.5, 0.5, 0.5]], "relaxed_in": "r²SCAN", "starting_structure": "a calculated one from the Alexandria database", "slab": {"atoms": 30, "thickness_A": 10.3, "surface_cell": {"a": 3.42, "b": 17.44, "gamma": 90.0}}}, "values": {"mean_surface_energy_J_per_m2": 1.46, "work_function_eV": [4.05, 3.87], "mean_tensile_surface_stress_averaged_over_directions_N_per_m": 1.0, "outer_atoms_move_out_from_slab_middle_A": [{"Ag": -0.06}, {"In": -0.23}]}, "ground_state": {"method": "r²SCAN", "program": "dft", "energy_above_hull_meV_per_atom": 13, "magnetic_order": "none"}, "notes_on_the_results": {"notes": ["The cut breaks 26.8 Sc–Ag (2.94 to 2.97 Å), 8.4 Sc–Sc (3.42 Å), 6.7 Ag–Ag (3.42 Å), 6.7 Sc–In (3.09 Å) and 1.7 In–In (3.42 Å) bonds per nm², for the two new faces together.", "Another cut of this face gives 1.44 J/m², as the mean of its two sides."]}, "run_times": {"this_property": ["The learned potential PET-OMat, first guess at the structure, which DFT may not use (10 atoms): 8 s on 4 vCPUs (Intel Xeon).", "The learned potential PET-OMat, screening and relaxations of candidate slabs, 3 runs (at most 112 atoms): from 24 s (1 face) to 2.1 min (15 faces) on 16 vCPUs, summing to 3.0 min.", "r²SCAN relaxation in a fixed cell, 5 runs (cell with vacuum): from 10 s (10 atoms, 121 k-points, 4 steps) to 74 s (30 atoms, 33 k-points, 5 steps) on 16 vCPUs (Intel Xeon), summing to 3.5 min.", "r²SCAN single point, 6 runs: from 15 s (10 atoms, 1,024 k-points) to 2.2 min (50 atoms, 48 k-points, cell with vacuum) on 16 vCPUs (Intel Xeon), summing to 7.3 min.", "r²SCAN single point, 2 runs (10 atoms, 256 k-points, cell with vacuum): 31 to 80 s each on 4 vCPUs (Intel Xeon).", "Together these used 3.8 vCPU-hours.", "These runs were for 5 cuts of its faces together."]}}